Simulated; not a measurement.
{"formula": "K3La2PmTe6", "space_group": "C2/m", "property": "band gap", "method": {"name": "HSE06, without phonons or spin–orbit coupling, but for the values that name the coupling", "program": "our DFT code", "known_error": "In our tests on six semiconductors with 4f electrons in the core, HSE06's gap was narrower than the measured one, mostly an edge of absorption, by 0.35 eV on average and by up to 0.6."}, "notes": ["HSE06's band edges were sought on its k-mesh, at points where the ground state's bands lie at or near their edges, and where its own levels pointed to a narrower gap. So a place that symmetry doesn't fix is usually taken from those bands, and is only rough.", "Real 4f levels can lie within the gap, and absorb light below it.", "Coordinates of k are in the reciprocal axes of the conventional cell.", "The remaining notes are on the crystal's structure and ground state.", "Pm is calculated as trivalent, with its 4f electrons held in the core, so their moment and levels are left out. Its PAW file is pslibrary's, regenerated with an added f projector that was set by agreement with VASP.", "The ground state's values with spin–orbit coupling are our DFT code's without it, plus the changes that VASP finds in r²SCAN, since our DFT code can't add it with our PAW files that hold 4f electrons in the core."], "caution": "The crystal's structure or ground state is in some doubt; see the notes after the results.", "values": {"band_gap_eV": 2.09, "gap_type": "indirect", "valence_top_at": "Γ", "conduction_bottom_at": "zone-boundary point k = (0, 1, 0)", "least_direct_gap_eV": 2.52, "least_direct_gap_at": "near k = (0, 0.87, 0)", "band_gap_with_spin_orbit_eV": 1.83, "least_direct_gap_with_spin_orbit_eV": 2.4}, "structure": {"cell": {"a": 8.04, "b": 13.926, "c": 8.52, "beta": 108.34}, "sites": [["K", "2a", 0, 0, 0], ["K", "4g", 0, 0.3319, 0], ["La", "4h", 0, 0.1665, 0.5], ["Pm", "2d", 0, 0.5, 0.5], ["Te", "4i", 0.2456, 0, 0.7197], ["Te", "8j", 0.2369, 0.3361, 0.7193]], "relaxed_in": "r²SCAN+rVV10", "starting_structure": "a calculated one from the Alexandria database"}, "ground_state": {"method": "r²SCAN+rVV10", "program": "our DFT code", "energy_above_hull_meV_per_atom": 1, "band_gap_eV": 1.78, "band_gap_with_spin_orbit_eV": 1.53, "magnetic_order_without_4f_moments": "none"}, "notes_on_the_results": {"notes": ["The gap with spin–orbit coupling is HSE06's, less the 0.26 eV that the coupling takes from the gap in VASP's r²SCAN on this structure. That is only an estimate, and may be too wide, since VASP's band edges weren't searched for. The least direct gap with it is estimated in the same way. The coupling can't be added in our DFT code, since our PAW files with 4f electrons in the core are only scalar-relativistic.", "The remaining notes are on the crystal's structure and ground state.", "The ground state's band edges weren't searched for again with spin–orbit coupling, so its gap with that may be too wide."]}, "run_times": {"this_property": ["Our DFT code, HSE06 single point with band energies (12 atoms, 3×3×3 k-mesh, bands at 7 k-points): 4.5 min on 16 vCPUs (Intel Xeon)."]}}